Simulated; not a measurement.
{"formula": "BaCaNiF6", "space_group": "P-31c", "property": "band gap and magnetic moments under pressure", "method": {"name": "r²SCAN+U (U = 2.4 eV on Ni), from cells of slightly less and more volume with the shape and atoms relaxed, at 0 K", "program": "dft", "known_error": "In our tests of r²SCAN on nine mostly stiff crystals without moments, the gap's dE/d ln V was on average 1.0 eV from the measured one and its dE/dP 7 meV per GPa, though a soft crystal's error per GPa can be many times that, and those tests say nothing of a magnet's slopes."}, "notes": ["The remaining notes are on the crystal's structure and ground state.", "In our tests on five chlorides and bromides, the gap in r²SCAN with a U was up to 1.5 eV too narrow. We have tested no fluoride, whose gap may be several eV too narrow.", "r²SCAN+U can choose the wrong magnetic order, or give one to a crystal that really has none."], "caution": "Some of these results are doubtful; see the notes after them.", "values": {"gap_slope_with_pressure_meV_per_GPa": 10.7, "gap_slope_with_log_volume_eV": -0.63, "least_direct_gap_slope_with_log_volume_eV": -0.68, "log_moment_slope_with_log_volume": -0.01, "hydrostatic_bulk_modulus_GPa": 59.3}, "structure": {"cell": {"a": 5.627, "c": 11.03}, "sites": [["Ba", "2b", 0, 0, 0], ["Ca", "2c", "1/3", "2/3", 0.25], ["Ni", "2d", "2/3", "1/3", 0.25], ["F", "12i", 0.03, 0.3807, 0.6457]], "relaxed_in": "r²SCAN+U (U = 2.4 eV on Ni)", "starting_structure": "a calculated one from the Alexandria database"}, "ground_state": {"method": "r²SCAN+U", "program": "dft", "energy_above_hull_meV_per_atom": 75, "band_gap_eV": 5.51, "magnetic_order": "ferromagnetic", "kind_of_order_is_decided_in_this_method": false}, "notes_on_the_results": {"notes": ["With 2% less and more volume (steps of 0.02 in ln V), and the shape and atoms relaxed, in the same magnetic order, the pressure changes by +1.23 and −1.14 GPa, which is a bulk modulus of 59.3 GPa. Each 1% of volume changes a by 0.21% and c by 0.57%.", "The r²SCAN+U gap changes by +12 meV when squeezed and by −13 meV when stretched, so dE/d ln V is −0.63 eV and dE/dP is 10.7 meV per GPa.", "The least direct gap changes by +14 meV when squeezed and by −14 meV when stretched, so its dE/d ln V is −0.68 eV and its dE/dP is 11.5 meV per GPa.", "The integral of the spin density's size, which is 0.23 μB per atom, changes by +0.02% when squeezed and by −0.02% when stretched, so d ln m/d ln V is −0.01. The net moment doesn't change.", "A slope of under 1 eV in the volume is within the method's error, so even its sign is unsure.", "The remaining notes are on the crystal's structure and ground state.", "The magnetic order is undecided, since the lowest states are too close to rank with confidence."]}, "run_times": {"this_property": ["r²SCAN+U relaxation in a fixed cell, 7 runs (18 atoms, 196 k-points, spin-polarised): from 18 s (1 step) to 31 s (4 steps) on 16 vCPUs (AMD EPYC), summing to 2.6 min.", "r²SCAN+U single point with band energies, 3 runs (18 atoms, 196 k-points, spin-polarised): from 18 s (bands at 35 k-points) to 22 s (bands at 34 k-points) on 16 vCPUs (AMD EPYC), summing to 61 s.", "Together these used 58 vCPU-minutes."]}}